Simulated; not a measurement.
{"formula": "PbCN2", "space_group": "Pnma", "property": "lattice thermal conductivity", "of": {"temperature_K": 600}, "method": {"name": "the phonons' Boltzmann equation with three-phonon, four-phonon and isotope scattering, and wave-like tunnelling between branches, on forces from r²SCAN+rVV10", "program": "The DFT code, phono3py 4.13 and FourPhonon 1.3, with our own scripts for the force constants", "known_error": "In our tests near 300 K, some in PBEsol, crystals that were too anharmonic for this method or had imaginary modes came out at 0.3 to 4 times the measured value."}, "notes": ["The crystal is taken as perfectly ordered, and any mixing of its elements on one kind of site, as in a solid solution, would usually lower the conductivity, and greatly if their masses differ widely.", "Wavevectors q are in the reciprocal axes of the conventional cell.", "The vibrations are calculated without spin–orbit coupling, which can shift them with such heavy atoms.", "The remaining notes are on the crystal's structure and ground state.", "With spin–orbit coupling a gap in r²SCAN+rVV10 is usually too narrow, so it needn't be nearer the real one than the gap without."], "caution": "Some of these results are doubtful; see the notes after them.", "values": {"conductivity_W_per_m_K": null}, "structure": {"cell": {"a": 5.535, "b": 3.83, "c": 11.714}, "sites": [["Pb", "4c", 0.1097, 0.25, 0.1378], ["C", "4c", 0.3814, 0.25, 0.9005], ["N", "4c", 0.0812, 0.25, 0.6425], ["N", "4c", 0.1723, 0.25, 0.9392]], "relaxed_in": "r²SCAN+rVV10", "starting_structure": "a calculated one from the Materials Project"}, "ground_state": {"method": "r²SCAN+rVV10", "program": "dft", "energy_above_hull_meV_per_atom": 53, "magnetic_order": "none"}, "notes_on_the_results": {"notes": ["The conductivity isn't settled, since at 600 K the calculated widths of its phonons are on average 29.6% of their frequencies, counting none as over 100%, and we trust this perturbation theory only up to 8%. Without four-phonon scattering, whose calculated rates are unsure once they are so high, the mean width would be 11.9%. The fitted force constants give no imaginary phonon.", "Much of the heat would pass by tunnelling between modes, which this method overestimates in a crystal of weakly bound layers, chains or molecules. The solution itself came to 1.30 W/(m K), as a mean over directions. That and the figures below may be far off, and count as no values. In our tests, crystals that were too anharmonic mostly came out at 0.4 to 0.9 times their measured conductivities, but CuI at 4 times. The force constants were fitted to the forces in 86 randomly displaced supercells, with Born charges found by perturbation theory with r²SCAN.", "By direction, the solution came to 2.19 W/(m K) along a, 1.01 along b and 0.69 along c. The lowest isn't settled, since much of it is tunnelling between modes, which this method overestimates across weakly bound layers or chains.", "The heat capacity is 2.26 MJ/(m³ K). In displacements as large as classical thermal motion's, the cubic forces are 22% of the harmonic ones. The strongest bonds set that figure, which says little of a loosely held atom. Over all the modes, most of which carry little heat, the phonons' widths are on average 29.6% of their frequencies, and would be 11.9% without four-phonon scattering. Four-phonon collisions make 50% of the scattering of those that carry the heat.", "Half of the heat is carried by phonons below 41 cm⁻¹, and nine tenths below 183, in a spectrum that reaches 2159 and whose widest gap runs from 1300 to 1967. Half is carried by free paths of over 1.8 nm, in modes that hold 2.9% of the heat capacity. Half is carried by phonons that are faster than 1.6 km/s, and half by those that live longer than 1.2 ps. These medians follow whichever modes still carry the heat, so more scattering can raise them.", "By frequency, in steps of 25 cm⁻¹ from zero, the shares of the heat are 29, 32, 14, 7, 3, 1, 2, 2, 2 and 1%, with 5% above 250. By branch, counted from the lowest at each wavevector, the first 6 carry 13, 17, 14, 11, 6 and 3%, and the other 42 together 35%.", "These are the 8 modes with the largest shares of the heat on this mesh of 585 wavevectors, each with its number of equivalent wavevectors, its frequency, speed and lifetime, and their joint share: branch 3 at q = (0, 0, 1/5), ×2, 16 cm⁻¹, 2.6 km/s, 17 ps, 3.0%; branch 4 at q = (1/9, 0, 0), ×2, 24 cm⁻¹, 3.5 km/s, 4.9 ps, 1.9%; branch 4 at q = (1/9, 0, 1/5), ×4, 27 cm⁻¹, 3.1 km/s, 3.9 ps, 1.9%; branch 2 at q = (0, 1/13, 1/5), ×4, 15 cm⁻¹, 1.9 km/s, 9.2 ps, 1.8%; branch 2 at q = (1/9, 1/13, 1/5), ×8, 20 cm⁻¹, 1.8 km/s, 5.3 ps, 1.6%; branch 1 at q = (0, 1/13, 0), ×2, 6 cm⁻¹, 1.4 km/s, 23 ps, 1.4%; branch 2 at q = (0, 0, 1/5), ×2, 9 cm⁻¹, 1.6 km/s, 21 ps, 1.3%; branch 2 at q = (1/9, 1/13, 0), ×4, 19 cm⁻¹, 1.9 km/s, 6.8 ps, 1.3%. The modes nearest Γ also stand for the longer waves that the mesh misses, so their shares, and those of the lowest frequencies, depend on the mesh. The four-phonon rates are sampled at random, so the lifetime and share of a mode that is scattered mostly that way can be far off.", "It would be 40% higher without four-phonon scattering, the same with one isotope of each element, and the same by relaxation times, which treat every collision as resisting the flow. Tunnelling between modes gives 72% of it, or 0.94 W/(m K), which is left out of the shares of the heat above. Our own correction for the longest sound waves, which phono3py's mesh samples poorly, gives 2% of the conductivity. In grains of 100 nm, whose walls scatter every phonon, it is 1.28 W/(m K), or 98% as much. That includes 0.94 W/(m K) of tunnelling, which was calculated again with the walls' scattering added to the modes' widths. Of the heat in those grains, tunnelling aside, half is carried below 43 cm⁻¹ and nine tenths below 189, and the lowest three branches carry 42%. Tunnelling isn't calculated again for the mean values without four-phonon scattering and with one isotope of each element, but is held at 0.94 W/(m K).", "By the fitted force constants, the lowest optical mode at Γ is 17 cm⁻¹, moving the atoms mostly along b, with 96% of its kinetic energy on Pb; and the lowest mode of the waves that double the cell, at q = (0, 0, 1/2), is 13 cm⁻¹, moving the atoms mostly along b, with 91% of its kinetic energy on Pb. Under 40 cm⁻¹ the fit can be off by tens of cm⁻¹, and can hide a weak instability. A mode can be low because its atoms are heavy, so these shares needn't show which atom is held most loosely.", "At 600 K its phonons are strongly damped. Heat then also shifts their frequencies, which is left out, and can change the value by a third or more. The widths and the four-phonon share may be too high, and the conductivity too low, since the crystal has stiff bonds, with phonons up to 2159 cm⁻¹, and where such bonds swing, as in a molecular ion, this method can overstate four-phonon scattering.", "A separate calculation of its harmonic spectrum, by frozen waves, found no imaginary mode at its own wavevectors.", "The remaining notes are on the crystal's structure and ground state.", "Spin–orbit coupling narrows the gap in r²SCAN+rVV10 little, if at all. In our tests on such compounds of Pb, Bi or Po, that gap was typically 20 to 30% narrower than HSE06's, which may itself be too wide."]}, "run_times": {"this_property": ["Drawing of randomly displaced supercells: 2 s on 4 vCPUs (AMD EPYC).", "r²SCAN+rVV10 single point, 66 runs: from 5 s (80 atoms, 2 k-points) to 19 s (80 atoms, 2×2×2 k-mesh) on 16 vCPUs (AMD EPYC), summing to 11 min.", "r²SCAN+rVV10 single point, 24 runs: from 13 s (48 atoms, 4 k-points) to 20 s (64 atoms, 2 k-points) on 4 vCPUs (AMD EPYC), summing to 6.3 min.", "r²SCAN DFPT permittivity and Born charges with their ground state (16 atoms, 64 k-points, further k-points of its own for the field's response): 19 s on 16 vCPUs (AMD EPYC).", "phono3py and FourPhonon, phonon Boltzmann transport with three-phonon scattering and randomly sampled four-phonon processes, after a fit of force constants to given forces (16 atoms, 585 three-phonon q-points): 4.6 min on 16 vCPUs (AMD EPYC).", "Together these used 4.6 vCPU-hours."]}}